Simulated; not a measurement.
{"formula": "Li3Ca2NbO6", "space_group": "C2/m", "property": "refractive index and optical absorption", "method": {"name": "r²SCAN by independent particles, moved to HSE06's gap, without excitons, local fields, phonons or spin–orbit coupling", "program": "dft", "known_error": "In our tests on 54 crystals with direct gaps over 1.2 eV, it missed the refractive index measured below the gap by 3% on average, while Abbe numbers were about a quarter too high, and absorption near the edge was often only half the measured."}, "notes": ["The onsets share the error of HSE06's gap. In our tests on 35 oxides of early transition metals to which it gave over 4 eV, HSE06's gap was always wider than the measured one, mostly an edge of absorption, by 1.0 eV on average.", "Coordinates of k are in the reciprocal axes of the conventional cell.", "The remaining notes are on the crystal's structure and ground state.", "In a wide-gap oxide of Ti, V, Nb, Ta, Mo or W, the gap in r²SCAN is typically 0 to 15% below the measured edge of absorption, by our tests."], "structure": {"cell": {"a": 5.555, "b": 10.004, "c": 5.196, "beta": 108.54}, "sites": [["Li", "2a", 0, 0, 0], ["Li", "4g", 0, 0.3711, 0], ["Ca", "4h", 0, 0.1699, 0.5], ["Nb", "2d", 0, 0.5, 0.5], ["O", "4i", 0.2709, 0, 0.7323], ["O", "8j", 0.2134, 0.3574, 0.7347]], "relaxed_in": "r²SCAN", "starting_structure": "a calculated one from the Alexandria database"}, "values": {"refractive_index_at_long_wavelengths": 1.89, "electronic_permittivity": 3.58, "refractive_index_at_589_nm": 1.93, "refractive_index_at_589_nm_by_polarisation": {"nearly perpendicular to the ab plane": 1.89, "at 7° from a": 1.94, "along b": 1.96}, "birefringence_at_long_wavelengths": 0.065, "birefringence_at_589_nm": 0.069, "abbe_number": 35, "onset_of_direct_absorption_at_1_per_μm_eV": 5.64, "onset_above_band_gap_eV": 0.22, "onset_of_direct_absorption_at_10_per_μm_eV": 5.74, "direct_absorption_at_589_nm_per_μm": 0, "efficiency_of_an_ideal_solar_cell_0.5_μm_thick_by_direct_absorption_percent": 0.0}, "ground_state": {"method": "r²SCAN", "program": "dft", "energy_above_hull_meV_per_atom": 48, "magnetic_order": "none"}, "notes_on_the_results": {"notes": ["Every transition is moved up by 1.10 eV, which makes the least direct gap 5.59 eV, as in HSE06. The band gap in HSE06 is 5.43 eV, and without phonons nothing is absorbed between the two.", "The transition across r²SCAN's least direct gap, at the zone-boundary point k = (0.5, 0.5, −0.5), is forbidden or nearly so: its Kane energy 2|p|²/m is under 0.01 eV. The first transition at that point whose mean Kane energy is 1 eV or more lies 0.71 eV higher.", "Some polarisation reaches 1 per μm at 5.62 eV, and at 5.72 eV all of them do, a spread of 0.10 eV. The first polarisation lies nearly perpendicular to the ab plane and the last along b, 90° apart.", "Up to 13 eV, the mean ε₂, smoothed by 0.1 eV, has 5 peaks, of which the lowest in energy and the most prominent are 4.7 at 6.3 eV, 2.6 at 7.8 eV, 3.4 at 8.7 eV and 4.7 at 11.5 eV."]}, "run_times": {"this_property": ["HSE06 single point with band energies (12 atoms, 36 k-points, bands at 4 k-points): 9 s on 16 vCPUs (Intel Xeon).", "r²SCAN single point with independent-particle optics (12 atoms, 120 k-points, 60-point k-mesh for the optics, 87 bands, k·p interpolation between the k-points): 60 s on 4 vCPUs (Intel Xeon).", "r²SCAN single point with independent-particle optics (12 atoms, 120 k-points, 1 k-point for the optics, 35 empty bands): 22 s on 4 vCPUs (Intel Xeon).", "Together these used 7.9 vCPU-minutes."]}}